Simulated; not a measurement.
{"formula": "TiNb3O6", "space_group": "R-3", "property": "doping limits", "method": {"name": "r²SCAN supercells of the charged native defects, at one k-point, corrected for their size, and set against HSE06's band edges", "program": "VASP 6.6.1, with our DFT code for the band edges and the permittivity, and pydefect 0.10.1 for the correction", "known_error": "Where two crystals' limits differed by 0.75 eV or more, the one with the lower value had reached the higher measured carrier density in 26 of 26 p-type pairs, mostly against three oxides, and 36 of 47 n-type ones, and in wide gaps the limits can be too hopeful by 0.7 eV or more."}, "notes": ["The limits are from vacancies of Ti, Nb and O; interstitial Ti, Nb and O; the antisites Ti on Nb, Ti on O, Nb on Ti, Nb on O, O on Ti and O on Nb. Net charges are in brackets, with any spin. The elements' usual charges are no guide here, so each is taken with its electrons paired at growing charges of both signs, up to one that is too great for it, and beyond 4 only as far as its ions' full charges lead. Unpaired electrons are tried where one of those states has a level for them. A listed state needn't be the defect's stable one anywhere in the gap, and at a high charge may include carriers that the host traps beside it. A defect that rebuilds its bonds in a way that wasn't calculated may cost less, which would make a limit too hopeful. The supercell has 80 atoms, and its images lie 10.3 Å apart. There, at one mean-value k-point, away from Γ, VASP relaxed 146 defect structures with PBEsol, and then, with r²SCAN, each defect's best at each charge that it held. A relaxation stops, often at its first step in the second functional, once it is predicted to gain under 4 meV more in the first or 8 meV in the second, and that gain is counted. One that runs out of steps may have up to 50 meV left. The size correction (after Kumagai and Oba) uses a static permittivity of 17 to 25 by axis.", "A limit is the Fermi level at which the first of these native defects costs nothing, and says nothing of whether a dopant dissolves or is shallow."], "values": {"host_band_gap_eV": 1.36, "p_type_limit_above_valence_band_eV": null, "n_type_limit_below_conduction_band_eV": -0.37, "growth_for_these_limits": "the best for each doping"}, "structure": {"cell": {"a": 7.924, "c": 14.418}, "sites": [["Ti", "6c", 0, 0, 0.2264], ["Nb", "18f", 0.0215, 0.2172, 0.4222], ["O", "18f", 0.0273, 0.2068, 0.6731], ["O", "18f", 0.0759, 0.237, 0.1664]], "relaxed_in": "r²SCAN", "starting_structure": "a calculated one from the Materials Project"}, "ground_state": {"method": "r²SCAN", "program": "our DFT code", "energy_above_hull_meV_per_atom": 0, "magnetic_order": "none"}, "notes_on_the_results": {"notes": ["Aligned by the mean electrostatic potential, HSE06's valence-band top lies 0.27 eV below r²SCAN's, and its conduction-band bottom 0.38 eV above r²SCAN's, whose gap is 0.71 eV with the supercell's settings. The chemical potentials are bounded by the crystal's competing phases, calculated in our DFT code with r²SCAN at 0 K, and by O₂ at 1000 K and 1 bar, with free energies from CODATA and the NIST-JANAF tables. Any lower form of its own formula is ignored.", "p-type limit: not settled, since a calculation gave no energy for interstitial Ti (4+), which might pin first. The structures that did settle put it at −0.07 eV or more, counted from the valence-band top into the gap. Only with the Fermi level at that value would Ti on Nb (3+) and Nb on Ti (+) cost nothing. This is with chemical potentials, counted from the elements at 0 K, of −2.85 eV for Ti, −1.15 eV for Nb and −3.60 eV for O, in equilibrium with solid Nb₁₂O₂₉ from the Materials Project.", "In that growth, with the Fermi level at the valence-band top, the formation energies, in the order in which the donors would pin it, are 0.22 eV for Ti on Nb (3+), 0.07 eV for Nb on Ti (+), 0.26 eV for Ti on Nb (2+, spin 1/2), 0.45 eV for Ti on Nb (+), 2.57 eV for interstitial O (4+), 2.33 eV for the Nb vacancy (3+), 3.21 eV for the O vacancy (4+), 3.34 eV for the Ti vacancy (4+), 3.35 eV for Ti on O (4+), 1.71 eV for interstitial O (2+), 2.13 eV for the O vacancy (2+), 3.28 eV for Ti on O (3+, spin 1/2), 3.74 eV for interstitial Nb (3+), 2.80 eV for interstitial Ti (2+), 4.39 eV for Nb on O (3+), 8.93 eV for O on Ti (5+, spin 1/2), 3.58 eV for Ti on O (2+, spin 1), 3.61 eV for interstitial Nb (2+, spin 1/2), 1.98 eV for O on Nb (+), 4.23 eV for Nb on O (2+, spin 3/2), 4.24 eV for the Ti vacancy (2+), 2.20 eV for the O vacancy (+, spin 1/2), 8.99 eV for O on Ti (4+), 2.52 eV for the Nb vacancy (+), 3.47 eV for interstitial Ti (+, spin 3/2), 3.88 eV for interstitial Nb (+, spin 1), 4.17 eV for Ti on O (+, spin 1/2), 4.25 eV for the Ti vacancy (+, spin 1/2) and 4.36 eV for Nb on O (+). Where a defect costs more at a greater charge, by these energies it never takes that charge with the Fermi level in the gap. For O on Ti (2+) there is only a rough estimate from PBEsol, by which it would pin the Fermi level later. Ti on Nb (3+) has 5 O at 1.89 to 2.10 Å, where Nb had 5 O at 2.05 to 2.21 Å, and lies 0.4 Å off the site.", "n-type limit: −0.37 eV, counted from the conduction-band bottom into the gap, and so inside the band. Only with the Fermi level there would the Ti vacancy (4−) and Ti on Nb (−) cost nothing. This is in the growth that favours n-type doping most, with chemical potentials, counted from the elements at 0 K, of −2.59 eV for Ti, −0.57 eV for Nb and −3.93 eV for O, in equilibrium with solid Nb₂O₃ (structure by analogy). The limit depends on how stable solid Nb₂O₃ really is, for which only a predicted structure was used.", "In that growth, with the Fermi level at the conduction-band bottom, the formation energies, in the order in which the acceptors would pin it, are 1.49 eV for the Ti vacancy (4−), 0.37 eV for Ti on Nb (−), 0.79 eV for interstitial O (2−), 2.04 eV for the Nb vacancy (3−), 2.00 eV for the O vacancy (2−), 2.31 eV for the Nb vacancy (2−, spin 1/2), 4.21 eV for Nb on O (3−), 5.88 eV for O on Ti (4−), 1.85 eV for the O vacancy (−, spin 1/2), 3.96 eV for Nb on O (2−, spin 1/2), 2.41 eV for O on Nb (−), 5.44 eV for Ti on O (2−), 2.76 eV for Nb on Ti (−, spin 1), 2.79 eV for the Nb vacancy (−, spin 1), 9.00 eV for O on Ti (2−), 4.57 eV for Nb on O (−), 4.87 eV for Ti on O (−, spin 1/2), 6.00 eV for interstitial Nb (−) and 10.00 eV for O on Ti (−, spin 1/2). Where a defect costs more at a greater charge, by these energies it never takes that charge with the Fermi level in the gap. Around the Ti vacancy (4−), its 6 nearest O (at first 1.87 to 2.12 Å away) move about 0.2 Å outwards.", "The Nb vacancy (2+), the O vacancy (3+), interstitial Nb (5+), interstitial Nb (4+), Ti on O (6+), Ti on O (5+), Nb on Ti (3+), Nb on Ti (2+), Nb on O (5+), Nb on O (4+), O on Nb (3+), O on Nb (2+), the Ti vacancy (2−) and O on Ti (3−) are left out, since each doesn't hold that charge here, and takes electrons from the valence band or from distant atoms. The Nb vacancy (5−), the Nb vacancy (4−), the O vacancy (4−), the O vacancy (3−), interstitial Ti (2−), interstitial Ti (−), interstitial Nb (3−), interstitial Nb (2−), interstitial O (4−), interstitial O (3−), Ti on Nb (3−), Ti on Nb (2−), Ti on O (4−), Ti on O (3−), Nb on Ti (3−), Nb on Ti (2−), O on Ti (6−), O on Ti (5−), O on Nb (3−) and O on Nb (2−) are left out, since each doesn't hold that charge here, and gives electrons to the conduction band or to distant atoms. Whether a defect holds a charge was tested only in PBEsol or r²SCAN, so a state that is left out might be held with the Fermi level between r²SCAN's band edge and HSE06's. The n-type limit lies beyond r²SCAN's own band edge, so such a state could pin the Fermi level sooner. One of the runs for each of interstitial O (2+) and interstitial O (4+) gave no usable energy, so a cheaper form may have been missed. A hole or an electron in a wide orbital that is made of a band's own states is taken to move with that band's edge from r²SCAN to HSE06. The formation energies above include that change, which is 0.54 eV for the Ti vacancy (2+), 0.27 eV for the Ti vacancy (+, spin 1/2), 1.07 eV for the O vacancy (4+), 0.54 eV for Nb on O (3+), 0.77 eV for the O vacancy (2−), 0.38 eV for the O vacancy (−, spin 1/2), 1.54 eV for interstitial Nb (−), 1.54 eV for Ti on O (2−), 0.77 eV for Ti on O (−, spin 1/2), 0.77 eV for Nb on O (−), 0.77 eV for Nb on O (3−), 0.38 eV for Nb on O (2−, spin 1/2) and 0.27 eV for O on Ti (−, spin 1/2).", "The remaining notes are on the crystal's structure and ground state.", "At its size, the gap in r²SCAN is typically 20 to 40% too narrow, by our tests, and can be under half the real one."]}, "run_times": {"this_property": ["Our DFT code, r²SCAN single point (20 atoms, 50 k-points): 8 s on 4 vCPUs (AMD EPYC).", "Our DFT code, HSE06 single point (20 atoms, 4×4×4 k-mesh): 51 s on 16 vCPUs (AMD EPYC).", "Our DFT code, r²SCAN single point with band energies (20 atoms, 80 k-points, bands at 4 k-points): 9 s on 4 vCPUs (AMD EPYC).", "Our DFT code, r²SCAN DFPT Γ-point phonons, permittivity and Born charges with their ground state (20 atoms, 80 k-points, 80-point k-mesh for the density and further k-points of its own for the field's response): 44 s on 16 vCPUs (AMD EPYC).", "pydefect, finite-size charge corrections, 197 runs: 2 to 4 s each on 4 vCPUs, summing to 8.0 min.", "Its runs, timed or not, include those on the perfect crystal, and any on an element, but not those behind its hull of competing phases."]}}